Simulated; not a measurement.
{"material": "amorphous Zr₅₄Y₃₂Hf₁₄ oxide", "family": "amorphous high-κ oxides", "design": {"base": "Zr", "second": "Hf", "second_percent": 14, "third": "Y", "third_percent": 32, "fourth": null, "fourth_percent": 0, "nitrogen": 0}, "nominal_atomic_percent": {"Hf": 4.93, "O": 64.79, "Y": 11.27, "Zr": 19.01}, "method": "One cell of this glass, which learned potentials quenched from the melt and DFT then relaxed. One cell's values scatter about the glass's. Springs kept the hot anions from pairing. So fast a quench leaves more disorder than a real glass has, and the composition may really crystallise or unmix. VASP then calculated the cells in r²SCAN+rVV10 at one k-point, without spin. A cell counts as relaxed if no force is over 0.15 eV/Å. A learned potential proposes how the ions follow a strain or a field, and directions in which it slides are pinned. That can leave one cell's modulus a fifth too high. The moduli are Voigt's averages, an upper bound. Neighbours are counted within 1.32 times the cation's usual distance to its three nearest anions, and their means are over the cations. The mean bond length averages each kind of bond's median. The formation energy is from the elements' crystals and molecules, whose runs had their own cutoff and k-meshes, with no correction. The electrons' responses are plain r²SCAN's. The spectrum is of independent electrons on a finer mesh, with the empty bands raised by HSE06's shift. Tauc's line is fitted where α is 30,000 to 200,000 per cm, and no gap is given where it ends well below the cells' lowest transitions. The index is at 633 nm, from ε∞ in a finite field, with that spectrum's dispersion.", "check_against_measurements": {"summary": "Against measurements on dense films and bulk glasses of oxides and oxynitrides, this method's mean error, and its root-mean-square error in a change, were: density 1% low and 5% (45 cases); Young's modulus 18% low and 21% (29 cases); index 1% high and 3% (34 cases); dielectric constant κ 3% low and 37% (76 cases); Tauc gap 13% low and 23% (31 cases, and 1 with no value). Over amorphous materials of all sorts, they were 1% high and 2% for 50 bond lengths, and 1% high and 13% for 53 coordination numbers. No formation energy or thermal conductivity was compared.", "properties": {"density": {"bar": "met", "least_change_taken_as_resolved": "12%"}, "Young's modulus": {"bar": "missed, with an error in a change of 21% (23% among films), against a bar of 11% and 64% for predicting no change", "least_change_taken_as_resolved": "26%"}, "refractive index": {"bar": "missed, with an error in a change of 4.1% among films, against a bar of 3.5% and 19% for predicting no change", "least_change_taken_as_resolved": "7%"}, "dielectric constant κ": {"bar": "missed, with an error in a change of 37% (45% among films), against a bar of 15% and 90% for predicting no change", "least_change_taken_as_resolved": "57%"}, "Tauc gap": {"bar": "missed, with an error in a change of 23%, against a bar of 9% and 39% for predicting no change", "least_change_taken_as_resolved": "26%"}, "mean bond length": {"bar": "missed, with an error in a change of 2.7% among films, against a bar of 2% and 22% for predicting no change", "least_change_taken_as_resolved": "4%"}, "mean coordination number": {"bar": "missed, with an error in a change of 13% (15% among films), against a bar of 10% and 69% for predicting no change", "least_change_taken_as_resolved": "17%"}}}, "known_limit": "In the comparison with measurements, five of nine films with much La or Zr had a calculated κ of 1.6 to 1.8 times the measured one, though two of LaLuO₃ had a third too little. So a rise in κ that comes from adding either may not be real.", "atoms_in_the_cell": {"Hf": 5, "O": 66, "Y": 12, "Zr": 19}, "density_g_per_cm3": 5.844, "youngs_modulus_gpa": 130.878, "mean_coordination": 6.472, "mean_bond_length_angstrom": 2.193, "formation_energy_ev_per_atom": -3.731, "static_dielectric_constant": 20.143, "refractive_index": 2.088, "tauc_gap_ev": 5.209, "bulk_modulus_gpa": 114.906, "shear_modulus_gpa": 49.947, "electronic_dielectric_constant": 4.222, "hse06_gap_between_levels_at_gamma_ev": 5.026, "failures": [], "structure_from_the_learned_potential": {"cubic_cell_side_angstrom": 11.045, "positions_angstrom": {"Hf": [[0.201, 5.937, 6.562], [6.965, 6.185, 0.076], [8.095, 9.539, 6.213], [10.735, 3.243, 0.927], [8.529, 3.693, 5.801]], "O": [[3.397, 0.126, 11.04], [4.681, 0.37, 5.439], [1.743, 7.343, 0.422], [1.498, 10.477, 4.649], [10.094, 0.669, 8.009], [0.821, 7.748, 6.069], [10.306, 7.157, 2.77], [1.425, 5.706, 8.223], [5.884, 8.49, 2.938], [2.561, 2.502, 1.962], [0.236, 4.545, 2.727], [10.925, 1.402, 1.916], [1.641, 2.715, 7.678], [5.296, 7.076, 0.651], [1.495, 2.137, 4.522], [6.345, 10.395, 9.992], [1.997, 7.31, 3.512], [4.062, 5.956, 7.213], [3.691, 8.687, 7.216], [3.868, 9.017, 4.621], [8.939, 0.095, 10.464], [1.179, 10.041, 1.728], [3.674, 8.986, 1.474], [1.898, 5.03, 5.678], [6.812, 2.504, 5.73], [0.545, 5.074, 0.233], [4.444, 2.839, 8.198], [3.847, 2.651, 10.687], [5.097, 3.297, 3.264], [9.009, 4.022, 1.666], [4.193, 0.129, 7.951], [7.086, 5.045, 6.405], [9.604, 3.205, 7.407], [6.784, 10.883, 7.254], [8.845, 8.147, 4.949], [7.554, 9.258, 0.872], [1.228, 2.711, 10.652], [7.632, 4.374, 3.954], [9.915, 5.122, 5.188], [0.931, 10.868, 10.199], [10.314, 8.902, 10.696], [5.978, 4.519, 0.58], [6.906, 2.21, 8.717], [9.451, 2.773, 10.536], [7.265, 10.46, 4.373], [6.571, 8.323, 6.876], [9.84, 6.311, 7.903], [6.741, 5.132, 9.319], [9.817, 10.582, 5.459], [1.571, 11.04, 7.322], [1.444, 8.338, 9.183], [9.55, 2.201, 4.786], [4.08, 3.383, 5.768], [8.973, 9.038, 8.042], [4.049, 8.877, 9.879], [6.113, 2.039, 0.343], [9.666, 10.078, 2.665], [4.484, 5.846, 4.332], [7.815, 6.35, 1.989], [5.658, 10.877, 1.677], [2.866, 5.222, 1.932], [3.592, 4.925, 9.696], [7.96, 1.333, 2.215], [6.548, 7.923, 9.539], [3.601, 0.405, 2.986], [8.731, 6.911, 10.274]], "Y": [[4.14, 7.11, 2.55], [0.022, 8.819, 4.287], [7.62, 6.552, 7.878], [0.083, 9.816, 8.342], [8.044, 8.361, 2.877], [3.133, 7.102, 5.596], [2.458, 1.316, 9.239], [2.773, 3.81, 3.839], [3.229, 7.011, 8.939], [0.215, 1.626, 6.347], [6.943, 3.362, 2.102], [10.98, 6.684, 9.839]], "Zr": [[2.243, 9.325, 11.042], [9.34, 5.327, 3.142], [5.37, 9.08, 0.418], [2.985, 4.204, 7.394], [5.473, 9.492, 8.23], [8.903, 0.554, 3.852], [10.606, 10.686, 0.754], [7.272, 0.446, 0.526], [5.573, 1.522, 6.993], [5.67, 4.352, 4.99], [1.635, 0.77, 3.096], [8.934, 1.973, 8.863], [4.198, 1.387, 1.242], [5.615, 3.502, 9.796], [5.153, 10.242, 3.711], [1.054, 6.358, 2.047], [2.556, 4.117, 0.192], [3.098, 10.352, 6.165], [8.359, 8.962, 10.019]]}}, "structure_relaxed_by_dft": {"cubic_cell_side_angstrom": 11.05, "positions_angstrom": {"Hf": [[0.209, 5.939, 6.565], [6.963, 6.191, 0.074], [8.09, 9.542, 6.213], [10.735, 3.241, 0.945], [8.537, 3.689, 5.806]], "O": [[3.384, 0.135, 11.04], [4.7, 0.372, 5.431], [1.804, 7.325, 0.426], [1.499, 10.472, 4.639], [10.112, 0.655, 8.013], [0.806, 7.774, 6.104], [10.308, 7.16, 2.761], [1.427, 5.717, 8.226], [5.882, 8.502, 2.884], [2.54, 2.503, 1.96], [0.229, 4.545, 2.73], [10.915, 1.395, 1.914], [1.635, 2.735, 7.684], [5.282, 7.074, 0.637], [1.503, 2.13, 4.531], [6.332, 10.423, 9.998], [1.976, 7.313, 3.523], [4.065, 5.975, 7.23], [3.683, 8.704, 7.223], [3.873, 9.023, 4.617], [8.948, 0.078, 10.45], [1.19, 10.057, 1.72], [3.678, 9.016, 1.49], [1.903, 5.047, 5.685], [6.813, 2.52, 5.735], [0.532, 5.076, 0.243], [4.445, 2.84, 8.201], [3.848, 2.657, 10.695], [5.094, 3.31, 3.268], [9.006, 4.029, 1.667], [4.201, 0.139, 7.945], [7.103, 5.059, 6.403], [9.611, 3.193, 7.413], [6.805, 10.893, 7.259], [8.831, 8.13, 4.953], [7.57, 9.291, 0.871], [1.219, 2.708, 10.662], [7.637, 4.376, 3.96], [9.922, 5.118, 5.195], [0.918, 10.85, 10.188], [10.309, 8.876, 10.742], [5.993, 4.518, 0.582], [6.913, 2.215, 8.716], [9.445, 2.73, 10.569], [7.268, 10.444, 4.369], [6.568, 8.334, 6.901], [9.846, 6.28, 7.908], [6.724, 5.148, 9.318], [9.812, 10.571, 5.476], [1.587, 0.019, 7.32], [1.434, 8.338, 9.204], [9.55, 2.195, 4.792], [4.085, 3.406, 5.775], [8.988, 9.024, 8.039], [4.051, 8.888, 9.886], [6.116, 2.047, 0.339], [9.698, 10.069, 2.679], [4.49, 5.87, 4.33], [7.813, 6.359, 1.984], [5.663, 10.901, 1.673], [2.863, 5.218, 1.946], [3.574, 4.917, 9.691], [7.963, 1.323, 2.225], [6.557, 7.945, 9.568], [3.61, 0.419, 2.994], [8.731, 6.9, 10.261]], "Y": [[4.12, 7.114, 2.531], [0.031, 8.813, 4.282], [7.636, 6.558, 7.889], [0.105, 9.795, 8.28], [8.052, 8.367, 2.872], [3.14, 7.115, 5.6], [2.442, 1.315, 9.24], [2.785, 3.811, 3.853], [3.226, 7.013, 8.964], [0.219, 1.645, 6.354], [6.944, 3.353, 2.108], [10.977, 6.677, 9.843]], "Zr": [[2.249, 9.329, 11.044], [9.341, 5.331, 3.149], [5.384, 9.089, 0.433], [2.991, 4.214, 7.413], [5.47, 9.507, 8.251], [8.919, 0.54, 3.85], [10.614, 10.678, 0.736], [7.28, 0.451, 0.515], [5.585, 1.523, 6.999], [5.68, 4.373, 5.0], [1.635, 0.771, 3.087], [8.943, 1.952, 8.871], [4.198, 1.39, 1.236], [5.617, 3.502, 9.8], [5.154, 10.247, 3.692], [1.046, 6.358, 2.043], [2.551, 4.114, 0.196], [3.112, 10.366, 6.157], [8.378, 8.967, 10.021]]}}, "run_times": ["melt and quench on the learned potential PET-MAD-S 1.6 (with VASP's single points, to correct its pressure), 6 runs (97 to 102 atoms): 4,408 to 6,354 s each on 4 vCPUs (Intel Xeon).", "r²SCAN+rVV10 relaxation in VASP, 6 runs (97 to 102 atoms): 317 to 884 s each on 16 vCPUs (AMD EPYC, Intel Xeon).", "r²SCAN response to a field in VASP, 4 runs (97 to 102 atoms): 1,753 to 2,765 s each on 16 vCPUs (AMD EPYC).", "r²SCAN+rVV10 force constants in VASP, 4 runs (97 to 102 atoms): 648 to 964 s each on 16 vCPUs (AMD EPYC).", "r²SCAN+rVV10 elastic constants in VASP, 6 runs (97 to 102 atoms): 787 to 1,840 s each on 16 vCPUs (AMD EPYC).", "HSE06 levels in VASP, 4 runs (97 to 102 atoms): 309 to 477 s each on 16 vCPUs (AMD EPYC).", "r²SCAN optical spectrum in VASP, 4 runs (97 to 102 atoms): 639 to 1,169 s each on 16 vCPUs (AMD EPYC, Intel Xeon)."]}